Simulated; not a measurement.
{"formula": "Mg3ZnSn3", "space_group": "Cmmm", "property": "orbital make-up of the electronic states", "method": {"name": "r²SCAN, with Löwdin's projections of the states", "program": "our DFT code", "known_error": "In our tests on 61 crystals, our DFT code and VASP agreed within 0.05 eV on a centre and 1 point on a share nine times in ten, but another choice of orbitals often changes a share by 10 to 60% of itself, and typically moves a centre by 0.1 eV, or by 0.3 for an early metal's d and 0.7 for a metal's p."}, "notes": ["Our DFT code projects the states on free atoms' orbitals, made orthogonal by Löwdin's method, and our own script averages over energy, so counts and shares are approximate.", "A shell's centre is the mean energy of the middle 80% of its filled states, over all its element's atoms, and its marks are the means around their 10% and 90% points. Its count includes its share of the bonds, so a formally empty shell has one too.", "In our tests against measurement (in arXiv:1505.05245 and arXiv:2007.11150), r²SCAN put the d states of Zn and Cd 1.6 to 3.2 eV too high.", "Energies are from the Fermi level, and states are counted down to −17 eV. A shell may have gaps between its marks, so its centre is a mean and needn't be a level. Weight in a distant band can pull a mark far out, and the centre too.", "Densities of states are of both spins, and are converged to about 5%, except beside narrow peaks and in dips. Those at the Fermi level are averaged over about 0.1 eV, so beside a steep edge they take in its tail.", "The rest of the states lies in shells that aren't named, such as most elements' outer s, or in no orbital, as between the atoms. Most metals' empty p shells aren't projected on, so their neighbours' counts and shares take in part of that weight.", "These states are calculated without spin–orbit coupling, which would split Sn 5p.", "The remaining notes are on the crystal's structure and ground state.", "r²SCAN puts grey tin, the reference for Sn, about 0.1 eV per atom too far below white tin, the metal (against the real difference in Mehl et al., arXiv:2010.07168). So a metal's formation energy can be about 0.1 eV too high for each Sn atom, as our fit to measured intermetallics also finds, with a wide scatter. That changes its energy above the hull only where elemental Sn is a competing phase."], "values": {"filled_shells": {"Zn 3d": {"electrons_per_atom": 10.0, "centre_eV": -7.56, "lower_mark_eV": -7.7, "upper_mark_eV": -7.4}, "Sn 5s": {"electrons_per_atom": 1.7, "centre_eV": -7.23, "lower_mark_eV": -9.7, "upper_mark_eV": -2.5}, "Sn 5p": {"electrons_per_atom": 3.3, "centre_eV": -2.87, "lower_mark_eV": -6.7, "upper_mark_eV": -0.6}}, "states_at_the_fermi_level_per_eV_per_atom": 0.37, "mean_states_per_eV_per_atom_in_ranges_from_the_fermi_level": {"−1.5 to 0 eV": 0.39, "−0.3 to 0 eV": 0.39, "0 to 0.3 eV": 0.4, "0 to 1.5 eV": 0.38}, "shares_at_the_fermi_level_percent": {"Sn 5p": 55, "Sn 5s": 7, "the rest": 38}, "states_at_the_fermi_level_per_eV_per_atom_of_its_element": {"Zn 3d": 0.007, "Sn 5s": 0.057, "Sn 5p": 0.47}}, "structure": {"cell": {"a": 8.794, "b": 9, "c": 8.261}, "sites": [["Mg", "4k", 0, 0, 0.2156], ["Mg", "8m", 0.25, 0.25, 0.2347], ["Zn", "4i", 0, 0.2593, 0], ["Sn", "4g", 0.2896, 0, 0], ["Sn", "4h", 0.258, 0, 0.5], ["Sn", "4j", 0, 0.249, 0.5]], "relaxed_in": "r²SCAN", "starting_structure": "a calculated one from the Alexandria database"}, "ground_state": {"method": "r²SCAN", "program": "our DFT code", "energy_above_hull_meV_per_atom": 151, "magnetic_order": "none"}, "notes_on_the_results": {"notes": ["Within 1.5 eV of the Fermi level the density of states, per eV and atom and averaged over about 0.1 eV, is highest (0.44) at −1.25 eV. Within 1.5 eV of the Fermi level it is lowest (0.31) at +0.95 eV."]}, "run_times": {"this_property": ["Our DFT code, r²SCAN single point with density of states (14 atoms, 180 k-points, 968-point k-mesh for the density of states): 52 s on 16 vCPUs (Intel Xeon)."]}}